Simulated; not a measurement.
{"series": "Capture at the levels of As_O in α-Al₂O₃", "what_changes": "the charge", "about": "These values are gathered from the members' own records, and the series may have further members that aren't given here. A pair of members is compared in the methods that have both. The methods disagree on it if two put it in opposite orders, each by more than any stated margin, and it's otherwise too close to tell if one is within that margin. Signs are counted likewise. A percentage is null where the mean size is within the margin. Agreement between methods doesn't show that they're right.", "quantities": [{"quantity": "the level above the valence band, in eV", "methods_and_checks": ["DFT, in supercells of 120 to 224 sites, with the screened hybrid HSE06, r²SCAN with 1/ε∞ of exact exchange (DD-r²SCAN), the middle-range hybrid HISS and plain r²SCAN. Each has its own band edges and its own curves, along the line between the two charges' minima. A small v is a vacancy. HSE06's levels passed their lab check, missing 55 measured ones, mostly in Si, Ge and GaN, by 0.13 eV on average (10% of the gap), while HISS's and r²SCAN's failed it. HSE06's differences within a host missed by 0.14 eV, nearly their own mean size, its only three in oxides were about 0.4 eV too shallow, and no gate oxide or silicon nitride was checked."], "members": [{"member": "(+5/+4)", "note": "Its own record has further notes. In As_O(+5), As has left its site. In As_O(+4), As has left its site.", "HSE06": 2.2, "DD-r²SCAN": 3.05, "HISS": 2.72, "r²SCAN": 1.39}, {"member": "(+4/+3)", "note": "Its own record has further notes. In As_O(+4), As has left its site. In As_O(+3), As has left its site.", "DD-r²SCAN": 4.12, "HISS": 3.64, "r²SCAN": 2.25}, {"member": "(+2/+1)", "note": "+2 is never the stable charge.", "HSE06": 3.02, "DD-r²SCAN": 4.07, "HISS": 3.6, "r²SCAN": 2.29}, {"member": "(+1/0)", "note": "Its own record has further notes.", "HSE06": 3.84, "DD-r²SCAN": 4.78, "HISS": 4.45, "r²SCAN": 2.91}, {"member": "(0/-1)", "HSE06": 4.64, "DD-r²SCAN": 5.73, "HISS": 5.28, "r²SCAN": 3.91}]}, {"quantity": "the mean of the two charges' relaxation energies, in eV", "methods_and_checks": ["DFT, in supercells of 120 to 224 sites, with the screened hybrid HSE06, r²SCAN with 1/ε∞ of exact exchange (DD-r²SCAN), the middle-range hybrid HISS and plain r²SCAN. Each has its own band edges and its own curves, along the line between the two charges' minima. A small v is a vacancy. These missed their lab check: 20 in HSE06, mostly in GaN, were too large by 0.17 eV on average (53% of their mean), as an offset and not a factor, though changes within a host were good to 28%."], "members": [{"member": "(+5/+4)", "note": "Its own record has further notes. In As_O(+5), As has left its site. In As_O(+4), As has left its site.", "HSE06": 1.27, "DD-r²SCAN": 1.32, "HISS": 1.34, "r²SCAN": 1.22}, {"member": "(+4/+3)", "note": "Its own record has further notes. In As_O(+4), As has left its site. In As_O(+3), As has left its site.", "HSE06": 1.59, "DD-r²SCAN": 1.71, "r²SCAN": 1.56}, {"member": "(+2/+1)", "note": "+2 is never the stable charge.", "HSE06": 1.4, "DD-r²SCAN": 1.5, "HISS": 1.5, "r²SCAN": 1.35}, {"member": "(+1/0)", "note": "Its own record has further notes.", "HSE06": 2.08, "DD-r²SCAN": 2.28, "HISS": 2.29, "r²SCAN": 1.97}, {"member": "(0/-1)", "HSE06": 1.17, "DD-r²SCAN": 1.22, "HISS": 1.23, "r²SCAN": 1.15}]}, {"quantity": "the classical barrier to capturing an electron, in eV, where the level is in the gap and the curves give one under 2.5", "methods_and_checks": ["DFT, in supercells of 120 to 224 sites, with the screened hybrid HSE06, r²SCAN with 1/ε∞ of exact exchange (DD-r²SCAN), the middle-range hybrid HISS and plain r²SCAN. Each has its own band edges and its own curves, along the line between the two charges' minima. A small v is a vacancy. These missed their lab check: half of 16 in HSE06 were 0.12 to 2.3 eV where the measured activation energy is under 0.09, so a high one doesn't show that the real capture is slow."], "members": [{"member": "(+5/+4)", "note": "Its own record has further notes. In As_O(+5), As has left its site. In As_O(+4), As has left its site. HSE06's is over 2.5."}, {"member": "(+4/+3)", "note": "Its own record has further notes. In As_O(+4), As has left its site. In As_O(+3), As has left its site. HSE06's is over 2.5."}, {"member": "(+2/+1)", "note": "+2 is never the stable charge."}, {"member": "(+1/0)", "note": "Its own record has further notes."}, {"member": "(0/-1)"}]}, {"quantity": "the classical barrier to capturing a hole, in eV, where the level is in the gap and the curves give one under 2.5", "methods_and_checks": ["DFT, in supercells of 120 to 224 sites, with the screened hybrid HSE06, r²SCAN with 1/ε∞ of exact exchange (DD-r²SCAN), the middle-range hybrid HISS and plain r²SCAN. Each has its own band edges and its own curves, along the line between the two charges' minima. A small v is a vacancy. These missed their lab check: half of 16 in HSE06 were 0.12 to 2.3 eV where the measured activation energy is under 0.09, so a high one doesn't show that the real capture is slow."], "members": [{"member": "(+5/+4)", "note": "Its own record has further notes. In As_O(+5), As has left its site. In As_O(+4), As has left its site.", "r²SCAN": 0.01}, {"member": "(+4/+3)", "note": "Its own record has further notes. In As_O(+4), As has left its site. In As_O(+3), As has left its site."}, {"member": "(+2/+1)", "note": "+2 is never the stable charge. DD-r²SCAN's rests on an extended curve."}, {"member": "(+1/0)", "note": "Its own record has further notes. HSE06's is not found, as the level stops moving."}, {"member": "(0/-1)", "note": "HSE06's is over 2.5."}]}]}